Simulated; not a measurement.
{"formula": "Sr3V(BO3)3", "space_group": "R-3", "property": "band gap", "method": {"name": "HSE06, without phonons or spin–orbit coupling", "program": "dft", "known_error": "In our tests on seven magnetic oxides of Ti or V, HSE06's gap was 0.9 to 2.2 eV wider than the measured one."}, "notes": ["The least direct gap is taken within one spin.", "HSE06's band edges were sought on its k-mesh, at points where the ground state's bands lie at or near their edges, and where its own levels pointed to a narrower gap. So a place that symmetry doesn't fix is usually taken from those bands, and is only rough.", "Excitations within a partly filled d shell can absorb light far below this gap.", "Coordinates of k are in the reciprocal axes of the conventional cell.", "The remaining notes are on the crystal's structure and ground state.", "r²SCAN+U can choose the wrong magnetic order, or give one to a crystal that really has none."], "caution": "Some of these results are doubtful; see the notes after them.", "values": {"band_gap_eV": 3.22, "gap_type": "indirect, but nearly direct", "valence_top_at": "Γ", "conduction_bottom_at": "near k = (0.33, 0.33, 0)", "least_direct_gap_eV": 3.24, "least_direct_gap_at": "near k = (0.33, 0.33, 0)", "sizes_of_the_largest_moments_within_atomic_spheres_μB": {"V": 1.61}}, "structure": {"cell": {"a": 12.002, "c": 9.068}, "sites": [["Sr", "18f", 0.0397, 0.4721, 0.306], ["V", "3a", 0, 0, 0], ["V", "3b", 0, 0, 0.5], ["B", "18f", 0.0551, 0.1875, 0.2319], ["O", "18f", 0.0099, 0.2652, 0.1838], ["O", "18f", 0.0276, 0.8796, 0.1383], ["O", "18f", 0.0486, 0.159, 0.3809]], "relaxed_in": "r²SCAN+U (U = 1 eV on V)", "starting_structure": "a guess, made by putting other elements into another crystal's structure, and relaxing or resizing it with learned potentials"}, "ground_state": {"method": "r²SCAN+U", "program": "dft", "energy_above_hull_meV_per_atom": 0, "band_gap_eV": 1.53, "magnetic_order": "ferromagnetic", "kind_of_order_is_decided_in_this_method": false}, "notes_on_the_results": {"notes": ["Both edges belong to the majority spin.", "HSE06's state is the lower of two that were found with the d or f orbitals filled differently, by 26 meV per atom.", "The remaining notes are on the crystal's structure and ground state.", "The magnetic order is undecided, since the lowest states are too close to rank with confidence."]}, "run_times": {"this_property": ["HSE06 single point with band energies, 2 runs (32 atoms, 3×3×3 k-mesh, bands at 3 k-points, spin-polarised): 4.6 to 10 min each on 16 vCPUs (AMD EPYC).", "PBEsol+U single point, 2 runs (32 atoms, 2×2×2 k-mesh, spin-polarised): 19 to 33 s each on 4 vCPUs (AMD EPYC).", "PBEsol+U search for the lowest filling of the orbitals (32 atoms, 2×2×2 k-mesh, spin-polarised, light settings): 5.0 min on 4 vCPUs (AMD EPYC).", "Together these used 4.4 vCPU-hours."]}}